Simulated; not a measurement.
{"formula": "Ti3Fe8Ga", "space_group": "R3m", "property": "relaxed structure and formation energy", "method": {"name": "r²SCAN", "program": "dft", "known_error": "On magnetic metals in our tests, it missed measured formation enthalpies by 0.08 eV per atom and volumes by 2% on average. Its competing phases and elements may have used any of our builds. Put on one zero, their energies agreed within 0.13 meV per atom in nine of ten, but about one magnetic run in fifty ended in another state."}, "notes": ["A learned potential took the relaxation's first steps, and DFT finished it. No distortion of lower symmetry was looked for, except any that an order of spins or orbitals brings, so the crystal may be unstable against one.", "The hull is built from a list of measured and predicted phases of these elements, in the same method. Most of those were relaxed by a learned potential and then loosely by DFT, which in a few left the potential's cell as it was.", "In our tests the cohesive energies of 22 transition metals missed by 0.4 eV per atom on average, and a compound carries its elements' errors in proportion.", "The states at the Fermi level are averaged over about 0.1 eV.", "A label such as Ti1 counts that element's sites, in the structure's order.", "The formation energy is relative to ω-Ti (lower in r²SCAN than its usual form), ferromagnetic bcc Fe and α-Ga.", "Our list of phases has no other structure of this formula, so none was compared.", "r²SCAN puts the magnetic metals Cr, Fe and Co too low in energy beside many of their compounds, so one that has been made can seem unstable, most of all where that element is among its competing phases. In our tests, the formation energies of CoSb, Co₂P, Zr₂Co, HfCo₂, FeGe, FeSi and Cr₃Si lay about 0.1 to 0.2 eV per atom above measured ones, but those of Pt's alloys with Cr or Fe (CrPt₃, FePt, FePt₃ and Fe₃Pt) lay about as far below.", "r²SCAN can give a metal moments that are too large, or that the real one lacks, and can choose the wrong order."], "values": {"formation_energy_eV_per_atom": -0.18, "energy_above_hull_meV_per_atom": 32, "cohesive_energy_eV_per_atom": 4.7, "band_gap_eV": 0.0, "states_at_fermi_level_per_eV_per_atom": 0.57, "unenhanced_sommerfeld_coefficient_mJ_per_K2_per_mol_of_atoms": 1.34, "density_g_per_cm3": 6.97, "volume_Å3_per_atom": 13.11, "magnetic_order": "ferrimagnetic", "kind_of_order_is_decided_in_this_method": true, "net_moment_μB_per_formula_unit": 14.44, "dimensions_of_bonding": 3, "is_polar": true, "nearest_neighbours_Å": {"Fe–Fe": 2.39, "Ti–Fe": 2.79, "Fe–Ga": 2.81}, "neighbours": {"Ti1": "12 Fe (3 at 2.79, 3 at 2.81 and 6 at 2.84 Å), 3 Ga at 2.93 Å and 1 Ti at 3.00 Å", "Ti2": "12 Fe (3 at 2.81 and 9 at 2.82 Å) and 4 Ti (3 at 2.96 and 1 at 3.00 Å)", "Ti3": "12 Fe (6 at 2.79, 3 at 2.83 and 3 at 2.87 Å), 1 Ga at 2.91 Å and 3 Ti at 2.96 Å", "Fe1": "6 Fe (3 at 2.40 and 3 at 2.41 Å), 3 Ti at 2.81 Å and 3 Ga at 2.81 Å [icosahedron]", "Fe2": "6 Fe (3 at 2.40 and 3 at 2.41 Å) and 6 Ti (3 at 2.82 and 3 at 2.83 Å) [icosahedron]", "Fe3": "6 Fe (5 at 2.40 and 1 at 2.41 Å), 1 Ga at 2.81 Å and 5 Ti (2 at 2.82, 2 at 2.84 and 1 at 2.87 Å) [icosahedron]", "Fe4": "6 Fe (2 at 2.39, 1 at 2.40 and 3 at 2.41 Å), 4 Ti (3 at 2.79 and 1 at 2.81 Å) and 2 Ga at 2.83 Å [icosahedron]", "Ga": "12 Fe (6 at 2.81 and 6 at 2.83 Å) and 4 Ti (1 at 2.91 and 3 at 2.93 Å)"}, "lowest_mixture_of_other_formulas": [{"formula": "Ti2Fe3Ga", "space_group": "P6_3/mmc", "share_of_atoms": 0.5, "formation_energy_eV_per_atom": -0.316, "structure_is_by_analogy": true}, {"formula": "TiFe2", "space_group": "Fd-3m", "share_of_atoms": 0.25, "formation_energy_eV_per_atom": -0.218, "structure_is_by_analogy": true}, {"formula": "Fe", "share_of_atoms": 0.25}], "energy_above_that_mixture_meV_per_atom": 32}, "structure": {"cell": {"a": 4.806, "c": 23.59}, "sites": [["Ti", "3a", 0, 0, 0], ["Ti", "3a", 0, 0, 0.127], ["Ti", "3a", 0, 0, 0.5041], ["Fe", "3a", 0, 0, 0.3139], ["Fe", "3a", 0, 0, 0.8139], ["Fe", "9b", 0.1667, 0.8333, 0.3974], ["Fe", "9b", 0.1673, 0.8327, 0.8975], ["Ga", "3a", 0, 0, 0.6273]], "relaxed_in": "r²SCAN", "before_relaxation": {"source": "a guess, made by putting other elements into a known structure and scaling its cell", "space_group": "R3m", "cell": {"a": 4.798, "c": 23.467}, "sites": [["Ti", "3a", 0, 0, 0], ["Ti", "3a", 0, 0, 0.1272], ["Ti", "3a", 0, 0, 0.5068], ["Fe", "3a", 0, 0, 0.315], ["Fe", "3a", 0, 0, 0.8153], ["Fe", "9b", 0.167, 0.833, 0.3981], ["Fe", "9b", 0.1672, 0.8328, 0.899], ["Ga", "3a", 0, 0, 0.63]]}}, "notes_on_the_results": {"notes": ["The TiFe₂ in the mixture lies 7 meV per atom below a measured form, which is in space group P6_3/mmc (COD 1539904)."]}, "run_times": {"relaxation_and_ground_state": ["The learned potential PET-OMat, first guess at the structure, which DFT may not use (12 atoms): 8 s on 4 vCPUs (AMD EPYC).", "r²SCAN single point (12 atoms, 64 k-points, spin-polarised): 76 s on 4 vCPUs (Intel Xeon).", "r²SCAN relaxation (12 atoms, 256 k-points, spin-polarised, 6 steps): 15 s on 16 vCPUs (AMD EPYC).", "r²SCAN single point, 23 runs (12 atoms, 256 k-points, light settings): from 21 s to 81 s (spin-polarised) on 4 vCPUs (Intel Xeon), summing to 18 min.", "r²SCAN single point, 42 runs (spin-polarised): from 9 s (24 atoms, 128 k-points, light settings) to 2.1 min (12 atoms, 256 k-points, light settings) on 16 vCPUs, summing to 22 min.", "r²SCAN single point with band energies (12 atoms, 500 k-points, bands at 154 k-points, spin-polarised): 24 s on 16 vCPUs (AMD EPYC).", "Together these used 7.3 vCPU-hours."]}}